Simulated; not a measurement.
{"formula": "KCeZnTe3", "space_group": "Cmcm", "property": "effective masses", "method": {"name": "r²SCAN+rVV10 without spin–orbit coupling or phonons, as the bare bands' conductivity masses, averaged over each edge's carriers at 300 K", "program": "The DFT code and BoltzTraP2 26.3.1"}, "notes": ["A carrier's mass is the harmonic mean over directions.", "The distance to the next band is the least at one k-point, among the states within 0.1 eV of the edge.", "The masses are averaged over magnetic domains.", "Spin–orbit coupling on its heavy atoms can change the masses markedly.", "The moments are held in their order, which a real crystal may have lost at 300 K. Another order, even of nearly the same energy, can halve or double a heavy mass.", "Values are capped at 50 mₑ. A heavier mass is only rough, and the interpolation's noise can make it far too light.", "The remaining notes are on the crystal's structure and ground state.", "r²SCAN leaves the 4f electron of trivalent Ce at the Fermi level, which can make an insulator a metal. A partly filled 4f shell has several states in r²SCAN, and a calculation can end in one that is up to 0.1 eV per atom above the lowest.", "r²SCAN+rVV10 can choose the wrong magnetic order, or give one to a crystal that really has none."], "caution": "Some of these results are doubtful; see the notes after them.", "values": {"electron_mass_mₑ": 17, "electron_masses_by_direction_mₑ": {"along a": 8.6, "along c": 22, "along b": "over 50"}, "electron_density_of_states_mass_mₑ": 19, "effective_density_of_conduction_states_at_300_K_per_cm3": 2e+21, "distance_to_the_next_conduction_band_of_its_spin_eV": 0.0, "hole_mass_mₑ": "over 50", "hole_masses_by_direction_mₑ": {"along a": "over 50", "along c": "over 50", "along b": "over 50"}, "hole_density_of_states_mass_mₑ": 29, "effective_density_of_valence_states_at_300_K_per_cm3": 4e+21, "distance_to_the_next_valence_band_of_its_spin_eV": 0.0}, "structure": {"cell": {"a": 4.48, "b": 15.273, "c": 11.999}, "sites": [["K", "4c", 0, 0.251, 0.25], ["Ce", "4a", 0, 0, 0], ["Zn", "4c", 0, 0.5383, 0.25], ["Te", "4c", 0, 0.9307, 0.25], ["Te", "8f", 0, 0.363, 0.5698]], "relaxed_in": "r²SCAN+rVV10", "starting_structure": "a calculated one from the Open Quantum Materials Database"}, "ground_state": {"method": "r²SCAN+rVV10", "program": "dft", "energy_above_hull_meV_per_atom": 20, "magnetic_order": "antiferromagnetic", "kind_of_order_is_decided_in_this_method": false}, "notes_on_the_results": {"notes": ["Electrons: 8.56 mₑ along a, 21.9 along c and 57 along b, with a harmonic mean of 16.7. Their density-of-states mass, with all bands and valleys, is 18.7 mₑ. Two bands of one spin meet at the edge, to within 5 meV.", "Holes: 480 mₑ along a, 970 along c and 1800 along b, with a harmonic mean of 820. Their density-of-states mass, with all bands and valleys, is 29.4 mₑ. At the edge's own wavevector, the next band of its spin lies 0.01 eV lower. Among the states within 0.1 eV of the edge, that vertical distance falls to zero.", "HSE06 puts a band edge in another valley, so the masses may differ from these.", "The gap of these bands, 1.04 eV, is well under HSE06's, 2.25, so their edges may be other states than the real ones, or have other shapes.", "The conduction band may be cerium's 4f, which r²SCAN misplaces.", "The magnetic cell is twice as large as the crystal's primitive cell. That folds the bands, so the next band can be the same one, brought from another wavevector.", "The remaining notes are on the crystal's structure and ground state.", "The magnetic order is undecided, since the states that were compared may fill their orbitals differently.", "Beside the open 4f shell of trivalent Ce, the gap in r²SCAN+rVV10 usually opens at the 4f levels, and one of this size was typically a third of HSE06's in our tests."], "on_the_method": {"known_error": "We have no test on magnets or on bands as narrow as its electrons' and holes', whose masses depend strongly on the functional, and whose real carriers often hop as small polarons."}}, "run_times": {"this_property": ["r²SCAN+rVV10 single point with band energies, 5 runs (24 atoms, 48 k-points, spin-polarised): from 90 s (bands at 26 k-points) to 8.2 min (bands at 320 k-points) on 16 vCPUs, summing to 23 min.", "BoltzTraP2, band interpolation and Boltzmann transport (24 atoms, 20 bands, 352 irreducible k-points): 4 s on 4 vCPUs (Intel Xeon).", "Together these used 6.2 vCPU-hours."]}}